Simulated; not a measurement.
{"formula": "Y6Si2BiSe3", "space_group": "C2/m", "property": "Bader charges", "method": {"name": "r²SCAN+rVV10, with Bader's analysis of the density", "program": "our DFT code", "known_error": "In our tests on over 100 crystals, our DFT code's and VASP's mean charges of an element differed by 0.01 e in the median, and by about 0.3 e at most, in perchlorates, where our DFT code's match a calculation with all the electrons."}, "notes": ["A Bader charge is not an oxidation state: in a salt it's usually smaller, and in an alloy it also counts how the atoms share the space.", "Our own script averages the atoms' charges, and gives any maximum of the density on a bond between two like atoms of a non-metal or metalloid to those atoms.", "Electrons between the atoms, as in an electride, count as an atom's unless the density has a maximum there.", "The values leave out spin–orbit coupling."], "structure": {"cell": {"a": 18.154, "b": 4.159, "c": 8.356, "beta": 102.87}, "sites": [["Y", "4i", 0.1713, 0, 0.5765], ["Y", "4i", 0.1722, 0, 0.1026], ["Y", "4i", 0.4926, 0, 0.7358], ["Si", "4i", 0.3326, 0, 0.6642], ["Bi", "2a", 0, 0, 0], ["Se", "2c", 0, 0, 0.5], ["Se", "4i", 0.336, 0, 0.1658]], "relaxed_in": "r²SCAN+rVV10", "starting_structure": "a calculated one from the Alexandria database"}, "values": {"mean_charges_e": {"Y": 1.74, "Si": -2.13, "Bi": -1.68, "Se": -1.5}, "mean_basin_volumes_Å3": {"Y": 16.3, "Si": 34.7, "Bi": 39.8, "Se": 33.5}}, "ground_state": {"method": "r²SCAN+rVV10", "program": "our DFT code", "energy_above_hull_meV_per_atom": 44, "magnetic_order": "none"}, "run_times": {"this_property": ["Our DFT code, r²SCAN+rVV10 single point with Bader charges (12 atoms, 288 k-points): 22 s on 16 vCPUs (AMD EPYC)."]}}